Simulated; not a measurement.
{"material": "K₀.₅Na₀.₅TaO₃/KTaO₃ on K₀.₅Na₀.₅TaO₃(001)", "family": "junctions of perovskite oxides", "design": {"substrate": "K0.5Na0.5TaO3", "face": "001", "first": "K0.5Na0.5TaO3", "second": "KTaO3"}, "junction": "K₀.₅Na₀.₅TaO₃/KTaO₃ on K₀.₅Na₀.₅TaO₃(001)", "structure": "perovskite", "substrate": "K₀.₅Na₀.₅TaO₃", "face": "(001)", "method": {"program": "dft", "version": "0.2.0 for most permittivities and relaxations of superlattices", "settings": "PAW at 520 eV. Each layer is relaxed in r²SCAN as a strained bulk crystal. Its band edges are those of a dielectric-dependent hybrid, which is PBE0 with its share of exact exchange set once to the inverse of the layer's electronic permittivity in r²SCAN. r²SCAN adds the shifts from a finer k-mesh and from spin–orbit coupling. The potentials at the atoms of an r²SCAN superlattice line up the two layers, whose middles are held while the interfaces relax, and the barriers are the mean of its two interfaces'."}, "check_against_measurements": {"summary": "The barrier for holes was compared with five measured junctions (Schafranek et al., 2011; Treske et al., 2015; Baniecki et al., 2017; Kim et al., 2019; Hoffmann et al., 2026), which are too few for a verdict. Two of the five are photoemission values that their authors think 0.3 and 0.4 eV too small, and two more junctions were left out since laboratories disagree. Its mean error was 0.58 eV in a value, more than the measured values' mean size of 0.34 eV, and 0.43 eV in a change between two junctions, which beats predicting no change (0.73 eV) only through one of the five. Two barriers calculated as 1.1 eV were measured as 0.16 and 0.30 eV, and one calculated as −0.54 eV as 0.15 eV. HSE06, which hadn't been chosen beforehand, did better on the same five, with 0.37 eV in a value and 0.16 eV in a change. The barrier for electrons did worse than predicting no change, with a mean error of 1.2 eV on six junctions, whose values were derived from valence offsets and gaps, or from tunnelling fits that their authors call underestimates (Kim et al., 2017 and 2019; Cho et al., 2021). Alloys and the gaps are unchecked.", "properties": {"barrier for holes": {"bar": "missed, with too few cases, an error in a change of 0.43 eV, against a bar of 0.35 and 0.73 for predicting no change, and an error in a value of 0.58 eV, against a bar of 0.17", "least_change_taken_as_resolved": "0.75 eV"}}, "failed": {"barrier for electrons": "an error in a change of 0.83 eV, against a bar of 0.13 and 0.27 for predicting no change"}}, "warnings": "An alloy is one small ordered cell, the interfaces are undoped, and the atoms don't vibrate. Whether a layer could be grown, or would relax its strain, separate or take another structure, is untested. Each bulk layer keeps a centre of inversion, so a ferroelectric is calculated unpolarised. The superlattice's free planes can polarise. In five junctions with a titanate, barring their moves in the plane changed the r²SCAN line-up by up to 0.05 eV. Relaxed in the DFT code's r²SCAN, eleven alloys' lattice constants lay from 0.1% below to 0.8% above the interpolated ones, so an alloy's strains can be out by that much. Two B cations in equal amounts are in rock-salt order, whose gap may be far from a random alloy's. The layers share an AO plane at one interface and a BO₂ plane at the other, and the barriers are the mean of the two. Those planes leave no charge even where the cations' valences differ, so any electron gas is left out.", "definitions": "The barrier for electrons is the second layer's conduction edge less the first's, and that for holes is the first's valence edge less the second's. Of the four methods, the last is the result, and the only one that the check against measurements speaks of. The substrate only sets the lattice in the plane. Strain is positive under tension, against a lattice that in an alloy is interpolated linearly between calculated ones.", "barriers_from_the_first_layer_into_the_second_eV": {"r²SCAN": {"electrons": -0.101, "holes": 0.028}, "HSE06": {"electrons": -0.111, "holes": 0.037}, "dielectric-dependent hybrid": {"electrons": -0.124, "holes": 0.006}, "that hybrid with spin–orbit coupling": {"electrons": -0.127, "holes": 0.005}}, "calculated_alignment": "between straddling and staggered, as one barrier is under 0.1 eV", "layers": [{"material": "K₀.₅Na₀.₅TaO₃", "is_an_ordered_model_of_an_alloy": true, "strains_along_the_cell_vectors_in_the_plane_percent": [0.0, 0.0], "principal_strains_in_the_plane_percent": [0.0, 0.0], "strain_along_the_growth_percent": 1.03, "mean_bonds_A": {"Ta–O": 1.976}, "mean_B_O_B_angles_degrees": {"in the plane": 176.8, "across the plane": 177.8}, "electronic_permittivity_r2scan": 4.76, "share_of_exact_exchange": 0.21, "orbitals_of_the_edges_r2scan": {"valence": {"O 2p": 1.0}, "conduction": {"Ta 5d": 0.999}}, "gap_eV": {"r²SCAN": 2.736, "HSE06": 3.693, "dielectric-dependent hybrid": 4.089, "that hybrid with spin–orbit coupling": 3.946}, "structure_before_relaxing_A": {"symbols": ["O", "O", "O", "O", "O", "O", "O", "O", "O", "O", "O", "O", "Ta", "Ta", "Ta", "Ta", "K", "Na", "K", "Na"], "cell": [[5.567, 0.0, 0.0], [0.0, 5.567, 0.0], [0.0, 0.0, 7.873]], "positions": [[1.252575, 1.530925, -0.196823], [4.036075, 1.252575, 0.196823], [1.530925, 4.314425, -0.196823], [4.314425, 4.036075, 0.196823], [0.278353, 0.0, 1.96825], [2.505147, 2.7835, 1.96825], [1.252575, 1.530925, 4.133323], [4.036075, 1.252575, 3.739677], [1.530925, 4.314425, 4.133323], [4.314425, 4.036075, 3.739677], [-0.278353, 0.0, 5.90475], [3.061853, 2.7835, 5.90475], [0.0, 0.0, 0.0], [2.7835, 2.7835, 0.0], [0.0, 0.0, 3.9365], [2.7835, 2.7835, 3.9365], [2.7835, 0.0, 1.96825], [0.0, 2.7835, 1.96825], [2.7835, 0.0, 5.90475], [0.0, 2.7835, 5.90475]]}, "structure_after_relaxing_A": {"symbols": ["O", "O", "O", "O", "O", "O", "O", "O", "O", "O", "O", "O", "Ta", "Ta", "Ta", "Ta", "K", "Na", "K", "Na"], "cell": [[5.567, 0.0, 0.0], [0.0, 5.567, 0.0], [0.0, 0.0, 7.953786]], "positions": [[1.34385, 1.43965, 7.916644], [4.151273, 1.36775, -0.00194], [1.415727, 4.19925, 7.955727], [4.22315, 4.12735, 0.037143], [0.020175, 0.032599, 1.988447], [2.753797, 2.760869, 1.988447], [1.34385, 1.43965, 4.014036], [4.151273, 1.36775, 3.978834], [1.415727, 4.19925, 3.974953], [4.22315, 4.12735, 3.93975], [5.546825, -0.032599, 5.96534], [2.813203, 2.806131, 5.96534], [-0.0, 0.0, 0.0], [2.7835, 2.7835, 0.0], [-0.0, 0.0, 3.976893], [2.7835, 2.7835, 3.976893], [2.786238, -0.002711, 1.988447], [0.003369, 2.779999, 1.988447], [2.780762, 0.002711, 5.96534], [-0.003369, 2.787001, 5.96534]]}}, {"material": "KTaO₃", "is_an_ordered_model_of_an_alloy": false, "strains_along_the_cell_vectors_in_the_plane_percent": [-1.35, -1.35], "principal_strains_in_the_plane_percent": [-1.35, -1.35], "strain_along_the_growth_percent": 0.5, "mean_bonds_A": {"Ta–O": 1.98}, "mean_B_O_B_angles_degrees": {"in the plane": 179.9, "across the plane": 180.0}, "electronic_permittivity_r2scan": 4.88, "share_of_exact_exchange": 0.205, "orbitals_of_the_edges_r2scan": {"valence": {"O 2p": 1.0}, "conduction": {"Ta 5d": 1.0}}, "gap_eV": {"r²SCAN": 2.662, "HSE06": 3.62, "dielectric-dependent hybrid": 3.97, "that hybrid with spin–orbit coupling": 3.824}, "structure_before_relaxing_A": {"symbols": ["O", "O", "O", "O", "O", "O", "O", "O", "O", "O", "O", "O", "Ta", "Ta", "Ta", "Ta", "K", "K", "K", "K"], "cell": [[5.567, 0.0, 0.0], [0.0, 5.567, 0.0], [0.0, 0.0, 8.045188]], "positions": [[1.252575, 1.530925, -0.20114], [4.036075, 1.252575, 0.20114], [1.530925, 4.314425, -0.20114], [4.314425, 4.036075, 0.20114], [0.278336, 0.0, 2.011297], [2.505164, 2.7835, 2.011297], [1.252575, 1.530925, 4.223734], [4.036075, 1.252575, 3.821454], [1.530925, 4.314425, 4.223734], [4.314425, 4.036075, 3.821454], [-0.278336, 0.0, 6.033891], [3.061836, 2.7835, 6.033891], [0.0, 0.0, 0.0], [2.7835, 2.7835, 0.0], [0.0, 0.0, 4.022594], [2.7835, 2.7835, 4.022594], [2.7835, 0.0, 2.011297], [0.0, 2.7835, 2.011297], [2.7835, 0.0, 6.033891], [0.0, 2.7835, 6.033891]]}, "structure_after_relaxing_A": {"symbols": ["O", "O", "O", "O", "O", "O", "O", "O", "O", "O", "O", "O", "Ta", "Ta", "Ta", "Ta", "K", "K", "K", "K"], "cell": [[5.567, 0.0, 0.0], [0.0, 5.567, 0.0], [0.0, 0.0, 8.019799]], "positions": [[1.390608, 1.39288, 8.0192], [4.174108, 1.39062, 0.000599], [1.392892, 4.17638, 8.0192], [4.176392, 4.17412, 0.000599], [0.000691, 0.000161, 2.00495], [2.782809, 2.783661, 2.00495], [1.390608, 1.39288, 4.010499], [4.174108, 1.39062, 4.0093], [1.392892, 4.17638, 4.010499], [4.176392, 4.17412, 4.0093], [5.566309, -0.000161, 6.014849], [2.784191, 2.783339, 6.014849], [0.0, -0.0, 0.0], [2.7835, 2.7835, 0.0], [0.0, -0.0, 4.009899], [2.7835, 2.7835, 4.009899], [2.783471, -7e-06, 2.00495], [2.9e-05, 2.783493, 2.00495], [2.783529, 7e-06, 6.014849], [-2.9e-05, 2.783507, 6.014849]]}}], "superlattice": {"thicknesses_A": {"K₀.₅Na₀.₅TaO₃": 21.9, "KTaO₃": 26.1}, "atoms_held": [1, 3, 6, 8, 11, 14, 17, 20, 23, 26, 29, 31, 34, 36, 39, 42, 45, 48, 51, 53, 56, 59, 63, 66, 70, 73, 76, 79, 82, 85, 89, 92, 95, 98, 102, 105, 108, 111, 115, 118], "structure_before_relaxing_A": {"symbols": ["O", "O", "O", "O", "O", "O", "O", "O", "O", "O", "O", "O", "O", "O", "O", "O", "O", "O", "O", "O", "O", "O", "O", "O", "O", "O", "O", "O", "O", "O", "O", "O", "O", "Ta", "Ta", "Ta", "Ta", "Ta", "Ta", "Ta", "Ta", "Ta", "Ta", "Ta", "K", "K", "K", "Na", "Na", "Na", "K", "K", "Na", "Na", "Na", "O", "O", "O", "O", "O", "O", "O", "O", "O", "O", "O", "O", "O", "O", "O", "O", "O", "O", "O", "O", "O", "O", "O", "O", "O", "O", "O", "O", "O", "O", "O", "O", "O", "O", "O", "O", "O", "O", "O", "Ta", "Ta", "Ta", "Ta", "Ta", "Ta", "Ta", "Ta", "Ta", "Ta", "Ta", "Ta", "Ta", "K", "K", "K", "K", "K", "K", "K", "K", "K", "K", "K", "K", "K"], "cell": [[5.567, 0.0, 0.0], [0.0, 5.567, 0.0], [0.0, 0.0, 47.937258]], "positions": [[1.34385, 1.43965, 47.900116], [1.34385, 1.43965, 7.916644], [1.34385, 1.43965, 15.87043], [4.151273, 1.36775, 7.951846], [4.151273, 1.36775, 15.905632], [1.415727, 4.19925, 0.001941], [1.415727, 4.19925, 7.955727], [1.415727, 4.19925, 15.909513], [4.22315, 4.12735, 7.990929], [4.22315, 4.12735, 15.944715], [0.020175, 0.032599, 1.988447], [0.020175, 0.032599, 9.942233], [0.020175, 0.032599, 17.896019], [2.753797, 2.760869, 1.988447], [2.753797, 2.760869, 9.942233], [2.753797, 2.760869, 17.896019], [1.34385, 1.43965, 4.014036], [1.34385, 1.43965, 11.967822], [1.34385, 1.43965, 19.921608], [4.151273, 1.36775, 3.978834], [4.151273, 1.36775, 11.93262], [4.151273, 1.36775, 19.886406], [1.415727, 4.19925, 3.974953], [1.415727, 4.19925, 11.928739], [1.415727, 4.19925, 19.882525], [4.22315, 4.12735, 3.93975], [4.22315, 4.12735, 11.893536], [4.22315, 4.12735, 19.847322], [5.546825, 5.534401, 5.96534], [5.546825, 5.534401, 13.919126], [2.813203, 2.806131, 5.96534], [2.813203, 2.806131, 13.919126], [2.813203, 2.806131, 21.872912], [0.0, 0.0, -0.0], [0.0, 0.0, 7.953786], [0.0, 0.0, 15.907572], [2.7835, 2.7835, 7.953786], [2.7835, 2.7835, 15.907572], [0.0, 0.0, 3.976893], [0.0, 0.0, 11.930679], [0.0, 0.0, 19.884465], [2.7835, 2.7835, 3.976893], [2.7835, 2.7835, 11.930679], [2.7835, 2.7835, 19.884465], [2.786238, 5.564289, 1.988447], [2.786238, 5.564289, 9.942233], [2.786238, 5.564289, 17.896019], [0.003369, 2.779999, 1.988447], [0.003369, 2.779999, 9.942233], [0.003369, 2.779999, 17.896019], [2.780762, 0.002711, 5.96534], [2.780762, 0.002711, 13.919126], [5.563631, 2.787001, 5.96534], [5.563631, 2.787001, 13.919126], [5.563631, 2.787001, 21.872912], [1.390608, 1.39288, 23.877262], [1.390608, 1.39288, 31.897061], [1.390608, 1.39288, 39.91686], [4.174108, 1.39062, 23.87846], [4.174108, 1.39062, 31.898259], [4.174108, 1.39062, 39.918058], [4.174108, 1.39062, 0.000599], [1.392892, 4.17638, 23.877262], [1.392892, 4.17638, 31.897061], [1.392892, 4.17638, 39.91686], [4.176392, 4.17412, 23.87846], [4.176392, 4.17412, 31.898259], [4.176392, 4.17412, 39.918058], [4.176392, 4.17412, 0.000599], [0.000691, 0.000161, 25.882811], [0.000691, 0.000161, 33.90261], [0.000691, 0.000161, 41.922409], [2.782809, 2.783661, 25.882811], [2.782809, 2.783661, 33.90261], [2.782809, 2.783661, 41.922409], [1.390608, 1.39288, 27.88836], [1.390608, 1.39288, 35.908159], [1.390608, 1.39288, 43.927958], [4.174108, 1.39062, 27.887161], [4.174108, 1.39062, 35.90696], [4.174108, 1.39062, 43.926759], [1.392892, 4.17638, 27.88836], [1.392892, 4.17638, 35.908159], [1.392892, 4.17638, 43.927958], [4.176392, 4.17412, 27.887161], [4.176392, 4.17412, 35.90696], [4.176392, 4.17412, 43.926759], [5.566309, 5.566839, 21.872911], [5.566309, 5.566839, 29.89271], [5.566309, 5.566839, 37.912509], [5.566309, 5.566839, 45.932308], [2.784191, 2.783339, 29.89271], [2.784191, 2.783339, 37.912509], [2.784191, 2.783339, 45.932308], [0.0, 0.0, 23.877861], [0.0, 0.0, 31.89766], [0.0, 0.0, 39.917459], [2.7835, 2.7835, 23.877861], [2.7835, 2.7835, 31.89766], [2.7835, 2.7835, 39.917459], [2.7835, 2.7835, 0.0], [0.0, 0.0, 27.88776], [0.0, 0.0, 35.907559], [0.0, 0.0, 43.927358], [2.7835, 2.7835, 27.88776], [2.7835, 2.7835, 35.907559], [2.7835, 2.7835, 43.927358], [2.783471, 5.566993, 25.882811], [2.783471, 5.566993, 33.90261], [2.783471, 5.566993, 41.922409], [2.9e-05, 2.783493, 25.882811], [2.9e-05, 2.783493, 33.90261], [2.9e-05, 2.783493, 41.922409], [2.783529, 7e-06, 21.872911], [2.783529, 7e-06, 29.89271], [2.783529, 7e-06, 37.912509], [2.783529, 7e-06, 45.932308], [5.566971, 2.783507, 29.89271], [5.566971, 2.783507, 37.912509], [5.566971, 2.783507, 45.932308]]}, "structure_after_relaxing_A": {"symbols": ["O", "O", "O", "O", "O", "O", "O", "O", "O", "O", "O", "O", "O", "O", "O", "O", "O", "O", "O", "O", "O", "O", "O", "O", "O", "O", "O", "O", "O", "O", "O", "O", "O", "Ta", "Ta", "Ta", "Ta", "Ta", "Ta", "Ta", "Ta", "Ta", "Ta", "Ta", "K", "K", "K", "Na", "Na", "Na", "K", "K", "Na", "Na", "Na", "O", "O", "O", "O", "O", "O", "O", "O", "O", "O", "O", "O", "O", "O", "O", "O", "O", "O", "O", "O", "O", "O", "O", "O", "O", "O", "O", "O", "O", "O", "O", "O", "O", "O", "O", "O", "O", "O", "O", "Ta", "Ta", "Ta", "Ta", "Ta", "Ta", "Ta", "Ta", "Ta", "Ta", "Ta", "Ta", "Ta", "K", "K", "K", "K", "K", "K", "K", "K", "K", "K", "K", "K", "K"], "cell": [[5.567, 0.0, 0.0], [0.0, 5.567, 0.0], [0.0, 0.0, 47.937258]], "positions": [[1.388659, 1.396355, 47.942249], [1.34385, 1.43965, 7.916644], [1.350428, 1.432207, 15.877716], [4.151273, 1.36775, 7.951846], [4.157927, 1.3735, 15.90736], [1.385235, 4.169028, 0.014045], [1.415727, 4.19925, 7.955727], [1.409184, 4.191757, 15.909969], [4.22315, 4.12735, 7.990929], [4.216313, 4.133321, 15.939766], [0.009434, 0.013635, 1.989673], [0.020175, 0.032599, 9.942233], [0.012689, 0.020229, 17.899342], [2.771366, 2.774416, 1.989657], [2.753797, 2.760869, 9.942233], [2.763735, 2.76825, 17.899341], [1.343552, 1.44033, 4.001472], [1.34385, 1.43965, 11.967822], [1.343984, 1.437439, 19.907667], [4.152219, 1.366972, 3.978508], [4.151273, 1.36775, 11.93262], [4.151971, 1.369264, 19.890184], [1.417167, 4.198927, 3.976737], [1.415727, 4.19925, 11.928739], [1.412556, 4.196855, 19.88841], [4.225035, 4.125841, 3.954295], [4.22315, 4.12735, 11.893536], [4.22004, 4.128386, 19.870157], [5.550754, 5.540683, 5.965626], [5.546825, 5.534401, 13.919126], [2.808106, 2.801463, 5.965626], [2.813203, 2.806131, 13.919126], [2.792392, 2.790047, 21.87892], [0.002205, -0.001307, 0.002704], [0.0, 0.0, 7.953786], [-0.000673, -0.001754, 15.909383], [2.7835, 2.7835, 7.953786], [2.784111, 2.783328, 15.909383], [0.000383, -0.001883, 3.977502], [0.0, 0.0, 11.930679], [-0.001031, -0.000711, 19.890031], [2.785413, 2.783535, 3.977509], [2.7835, 2.7835, 11.930679], [2.781175, 2.781785, 19.890043], [2.785417, 5.565735, 1.991132], [2.786238, 5.564289, 9.942233], [2.784056, 5.564679, 17.898996], [0.003834, 2.778991, 2.004786], [0.003369, 2.779999, 9.942233], [0.001158, 2.779165, 17.898125], [2.781926, 0.001618, 5.965707], [2.780762, 0.002711, 13.919126], [5.564971, 2.784203, 5.966974], [5.563631, 2.787001, 13.919126], [5.56324, 2.782565, 21.864855], [1.385669, 1.395419, 23.850247], [1.390608, 1.39288, 31.897061], [1.391824, 1.391815, 39.916733], [4.181848, 1.398102, 23.857164], [4.174108, 1.39062, 31.898259], [4.175322, 1.391891, 39.917559], [4.183774, 1.400557, 0.013875], [1.383271, 4.166534, 23.85787], [1.392892, 4.17638, 31.897061], [1.391741, 4.17531, 39.917092], [4.177543, 4.17055, 23.865553], [4.176392, 4.17412, 31.898259], [4.175257, 4.175386, 39.917944], [4.180306, 4.171685, 0.023153], [0.00169, 0.001094, 25.876778], [0.000691, 0.000161, 33.90261], [0.000819, 0.000897, 41.922727], [2.78072, 2.779859, 25.876763], [2.782809, 2.783661, 33.90261], [2.782875, 2.783217, 41.922725], [1.391372, 1.390853, 27.884386], [1.390608, 1.39288, 35.908159], [1.392009, 1.392199, 43.930737], [4.174648, 1.39073, 27.882558], [4.174108, 1.39062, 35.90696], [4.175145, 1.391944, 43.928532], [1.391511, 4.174586, 27.882735], [1.392892, 4.17638, 35.908159], [1.392245, 4.176043, 43.928601], [4.174709, 4.174514, 27.880961], [4.176392, 4.17412, 35.90696], [4.17557, 4.175646, 43.92656], [5.558769, 5.554721, 21.878916], [5.566082, 5.566268, 29.890293], [5.566309, 5.566839, 37.912509], [5.564417, 5.565227, 45.932944], [2.784064, 2.783475, 29.890289], [2.784191, 2.783339, 37.912509], [2.786392, 2.787148, 45.932923], [-0.001883, -0.002093, 23.869119], [0.0, 0.0, 31.89766], [3.5e-05, 0.000156, 39.917721], [2.782406, 2.782461, 23.869129], [2.7835, 2.7835, 31.89766], [2.783525, 2.783569, 39.917723], [2.784683, 2.78124, 0.00267], [-0.000353, -0.000723, 27.8836], [0.0, 0.0, 35.907559], [8.1e-05, 0.000312, 43.928245], [2.782914, 2.78247, 27.883612], [2.7835, 2.7835, 35.907559], [2.783878, 2.784125, 43.928249], [2.782537, 5.565763, 25.873437], [2.783471, 5.566993, 33.90261], [2.783611, 5.567281, 41.923038], [-0.000994, 2.782264, 25.871461], [2.9e-05, 2.783493, 33.90261], [0.000141, 2.783783, 41.923195], [2.781645, -0.000816, 21.877505], [2.783288, -0.000462, 29.889991], [2.783529, 7e-06, 37.912509], [2.78431, -0.000179, 45.93674], [5.566769, 2.78312, 29.889826], [5.566971, 2.783507, 37.912509], [5.567885, 2.783258, 45.938854]]}}, "run_times": ["r²SCAN relaxation of a strained layer in the DFT code, 4 runs (20 atoms): 28 to 63 s each on 16 vCPUs (AMD EPYC, Intel Xeon).", "r²SCAN bands and permittivity of a strained layer in the DFT code, 2 runs (20 atoms): 63 to 91 s each on 16 vCPUs (AMD EPYC, Intel Xeon).", "r²SCAN, HSE06, dielectric-dependent hybrid and spin–orbit levels of a strained layer in the DFT code, 2 runs (20 atoms): 88 to 129 s each on 16 vCPUs (AMD EPYC, Intel Xeon).", "r²SCAN relaxation of the superlattice (120 atoms): 100 s on 16 vCPUs (AMD EPYC)."]}